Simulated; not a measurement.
{"title": "Dissociative adsorption, on bare Si(100), with buckled dimers (p(2×2)): ZrCl₄ dissociates at its bond to Cl", "sort": "dissociative adsorption", "process": "Steps of this sort occur in chemical vapour and atomic layer deposition. These molecules and this surface are one of many combinations that were calculated for comparison, and need not be a working process.", "equation": "ZrCl₄ → ZrCl₃* + Cl*", "notation": "A star marks what is bound to the surface.", "surface": "bare Si(100), with buckled dimers (p(2×2))", "molecules": ["ZrCl₄, zirconium tetrachloride"], "series": [{"series": "on several surfaces: ZrCl₄ dissociates at its bond to Cl", "what_changes": "the surface", "here": "bare Si(100), with buckled dimers (p(2×2))"}, {"series": "on bare Si(100), with buckled dimers (p(2×2)): MCl₄ dissociates at its bond to Cl", "what_changes": "the central atom M", "here": "Zr"}, {"series": "on bare Si(100), with buckled dimers (p(2×2)): ZrL₄ dissociates at its bond to L", "what_changes": "the ligand L", "here": "Cl"}], "method": {"slab": "The slab was cut from the bulk crystal, with 7 atomic layers and an H-capped back. The lowest 2 layers and their H are held. The cell has r²SCAN+rVV10's own lattice constants. The p(2×2) buckling stands in for the real face's closely related c(4×2). For this record DFT relaxed all but the 32 held atoms of the slab's 72 (Si₅₆H₁₆), in a periodic cell of 10.87 by 10.87 Å at 90° (1.18 nm²) that is 27.5 Å high. Any DFT that went into making the slab beforehand, as for its lattice constants, was done in our DFT code, another plane-wave PAW code.", "dft": "Plane-wave PAW DFT in VASP 6.6.1, with a cutoff of 500 eV, a 2×2 mesh of k-points shifted from Γ by 0.5 and 0.5 of a step, Gaussian smearing of 0.01 eV and a dipole correction. Each gas is one molecule in a box, at the same cutoff. The PAW datasets are VASP's Cl_h, H_GW, Si and Zr_sv_GW, whose projectors are applied in real space on slabs. Structures were converged on r²SCAN+rVV10's own forces, to 0.03 eV/Å unless a doubt says otherwise, by our optimiser, in which a learned potential only chooses the next point. Each energy is then a single point from a fresh start, with its total moment held at a whole number. Where a closed shell on a slab had orbitals that polarise easily, or a narrow gap, a start with opposed moments was tried too, and a triplet if that won, if the gap was narrow or, in r²SCAN+rVV10, if one atom had filled and empty levels close together. A molecule with a small gap was tried at other total moments. Other methods began from r²SCAN+rVV10's moments, and on a slab kept an open shell's total. The lowest state is given, and that search can miss a lower one. The values in HSE06-D3(BJ), rev-vdW-DF2 and RPBE are such single points on r²SCAN+rVV10's structures, and not those methods' own minima or saddles. RPBE has no dispersion term, so can put a state that dispersion binds, as it does a large adsorbed molecule, far too high. Short launches in RPBE start each run, seed its spins, and print the charges of r²SCAN+rVV10's orbitals, which they then hold still. Their energies and forces, of which VASP can warn, aren't used.", "search": "Paths were searched with the potential PET-MAD (PET-MAD-S 1.6, learned from r²SCAN without spin), with D3(BJ) added. From 8 choices of reacting atoms it relaxed 200 poses with the bonds half made, tried to climb from 24 of them to saddles, and drove the bonds from 20 other starts, and found 16 paths, repeats included. The choices were of these sorts: with the molecule's Zr brought to a Si atom bonded to three Si, and its Cl to a Si atom bonded to three Si, across the bond between those; with the molecule's Zr brought to a Si atom bonded to three Si, and its Cl to a Si atom bonded to three Si. A second learned potential made 137 further searches for saddles and relaxed 200 poses of the adsorbed gas. 4 of the lowest paths were then tried in DFT. The record gives one that runs downhill from the gas if there is one, and otherwise the lowest, preferring those without side reactions. Each saddle has a negative curvature in DFT, and was followed down on both sides. A lower path, or another reaction altogether, may exist. Any barrier between the gas and the path's start wasn't searched for in DFT.", "zero_point_terms": "They are harmonic, from the vibrations of 11 atoms at and around the reacting bonds, with all the others held. Each is for r²SCAN+rVV10's own states, and needn't suit a method whose value is between others. DFT's are from central differences of 0.03 Å, which soften the turning of an X–H, so that a free H₂'s or HF's reads up to about 200i cm⁻¹. "}, "known_errors": ["This sort of step missed our check against measurements. Against 2 measured activation energies of water's and methanol's sticking on Si(001), with zero-point terms added, r²SCAN+rVV10 was off by 0.45 eV on average (123% of their mean size), and too low in each. On the same structures the error was 0.27 eV (74%) in HSE06-D3(BJ), 0.33 eV (92%) in rev-vdW-DF2, 0.15 eV (40%) in RPBE. An apparent activation energy of sticking is only a rough measure of the saddle's energy from the gas. No precursor was checked. These checks, and any counts of repeated searches, are from calculations in our DFT code, another code. On our DFT code's structures for 81 cases, VASP's barriers and energies differed from that code's by a mean 0.016 eV in r²SCAN+rVV10 (1.4% of their mean size), by 0.009 eV or less in HSE06-D3(BJ) and RPBE (under 1%), and by 0.031 eV in rev-vdW-DF2 (3%). In the 38 quickest of 64 cases that were repeated whole, r²SCAN+rVV10's values differed by a median 0.013 eV (1%). But three of those searches ended with another path or site, and had values up to fourfold, or 1.5 eV, apart.", "In 97 random steps of this kind, searched with one potential, a second search with twice the tries found a path more than 0.1 eV lower, or one with no barrier, in 16, where barriers averaged 0.9 eV. Three slower ones hadn't ended, and neither search can find a mechanism that wasn't among its routes.", "In our DFT code, a finer k-mesh moved barriers and reaction energies by under 0.01 eV on average (under 1%), and by 0.17 eV at most.", "Energies are electronic ones, extrapolated to no smearing, with no zero-point, thermal or entropy terms and no spin–orbit coupling. They hold for this slab and coverage, and the slab's size wasn't varied for this case."], "doubts": ["Some of these results are doubtful; see the notes after them."], "reacting_bonds": {"site_and_mechanism": "with the molecule's Zr brought to a Si atom bonded to three Si, and its Cl to a Si atom bonded to three Si, across the bond between those", "bonds_to_form": ["Zr73–Si50", "Cl75–Si53"], "bonds_to_break": ["Zr73–Cl75"], "bonds_free_to_break_or_stay": ["Si50–Si53"]}, "outcome": "One saddle was found on the path.", "values": [{"quantity": "barrier, for a later part of the step", "definition": "The energy of the saddle less that of the adsorbed complex. The path itself starts 0.08 eV above the latter, and no barrier between those two was calculated. In HSE06-D3(BJ) and RPBE, another of the path's saddles or minima gives a larger value, which is the one given.", "eV": {"r²SCAN+rVV10": 0.1, "HSE06-D3(BJ)": 0.01, "rev-vdW-DF2": 0.07, "RPBE": 0.03}, "agreement": "The slab's 3 methods with dispersion span 0.09 eV.", "zero_point_term_to_add_eV": {"r²SCAN+rVV10": -0.01}}, {"quantity": "saddle's energy from the gas, for a later part of the step", "definition": "The energy of the saddle less that of the reactants apart. It's negative where the saddle lies below the gas's level.", "eV": {"r²SCAN+rVV10": -1.67, "HSE06-D3(BJ)": -1.92, "rev-vdW-DF2": -1.5, "RPBE": -0.63}, "agreement": "The slab's 3 methods with dispersion agree on the sign, and span 0.42 eV, or 25% of r²SCAN+rVV10's value. RPBE, without dispersion, has the same sign as r²SCAN+rVV10.", "zero_point_term_to_add_eV": {"r²SCAN+rVV10": 0.03}}, {"quantity": "reverse barrier, for a part of the step", "definition": "The energy of the saddle less that of the path's end.", "eV": {"r²SCAN+rVV10": 0.04, "HSE06-D3(BJ)": 0.06, "rev-vdW-DF2": 0.06, "RPBE": 0.04}, "agreement": "The slab's 3 methods with dispersion span 0.02 eV.", "zero_point_term_to_add_eV": {"r²SCAN+rVV10": 0.0}}, {"quantity": "adsorption energy", "definition": "The energy of the adsorbed complex less that of the reactants apart. It's negative where the gas binds, before it reacts. Only places near the reacting sites were searched.", "eV": {"r²SCAN+rVV10": -1.76, "HSE06-D3(BJ)": -1.9, "rev-vdW-DF2": -1.57, "RPBE": -0.46}, "agreement": "The slab's 3 methods with dispersion agree on the sign, and span 0.33 eV, or 19% of r²SCAN+rVV10's value. RPBE, without dispersion, has the same sign as r²SCAN+rVV10.", "zero_point_term_to_add_eV": {"r²SCAN+rVV10": 0.04}}, {"quantity": "reaction energy", "definition": "The energy of the path's end less that of the reactants apart. It's negative where the step releases energy. The product is the minimum in which this path ends, and may not be the lowest.", "eV": {"r²SCAN+rVV10": -1.71, "HSE06-D3(BJ)": -1.98, "rev-vdW-DF2": -1.56, "RPBE": -0.67}, "agreement": "The slab's 3 methods with dispersion agree on the sign, and span 0.42 eV, or 25% of r²SCAN+rVV10's value. RPBE, without dispersion, has the same sign as r²SCAN+rVV10.", "zero_point_term_to_add_eV": {"r²SCAN+rVV10": 0.04}}, {"quantity": "reaction energy to the lowest product found", "definition": "The same equation's energy, to the lowest product of a separate search over sites and conformers, which a learned potential proposed and DFT relaxed. No path to that product was calculated. This case's series take this value. Its route or site, before it relaxed: with the molecule's Zr brought to a Si atom bonded to three Si, and its Cl to a Si atom bonded to three Si. In it Si49 is bonded to Cl74, Si41, Si48 and Si52; Si50 is bonded to Si42, Si41, Si53 and Zr73; Zr73 is bonded to Cl77, Cl75, Cl76, Si50 and Si54; Cl74 is bonded to Si49.", "eV": {"r²SCAN+rVV10": -2.39, "HSE06-D3(BJ)": -2.56, "rev-vdW-DF2": -2.15, "RPBE": -1.0}, "agreement": "The slab's 3 methods with dispersion agree on the sign, and span 0.41 eV, or 17% of r²SCAN+rVV10's value. RPBE, without dispersion, has the same sign as r²SCAN+rVV10."}], "notes": ["No rate is given, since the barrier or the vibrations that were calculated don't support one.", "HSE06-D3(BJ)'s exact exchange is on VASP's coarser grid (PRECFOCK = Fast). "], "states": {"about": "All of these are r²SCAN+rVV10's, unless a key names another method. An atom's number is its place in the cell, and a bonded neighbour is any atom within about 1.3 times the sum of the covalent radii, which at a saddle can be a mere contact. Energies count from the surface before the step, with any arriving gas far away. An imaginary wavenumber is from DFT's curvature along a direction that the optimiser's model gave, so its size is roughly a lower limit. A slab's gap and edges are those of the whole thin slab at its k-points, surface states and underside included, so they aren't the material's own. Those points omit Γ, so they can overstate even the slab's gap, and serve only to compare states. Where a molecule has no bound empty level, its LUMO is a state of its box. The dipole is the whole cell's, and is positive where its positive end is on top. Bader's charges are left out where their basins were doubtful, and on a slab with covalent bonds between like atoms, where their signs can mislead. Hirshfeld's are on another scale, and are usually several times smaller. ", "in_order": [{"state": "the surface before the step", "is": "a minimum", "lengths_Å": {"Si50–Si53": 2.34}, "bonded_neighbours_Å": {"Si50": "Si53 2.34, Si42 2.38, Si41 2.38", "Si53": "Si44 2.33, Si45 2.33, Si50 2.34"}, "hirshfeld_charges_e": {"Si50": -0.08, "Si53": 0.1}, "gap_eV": {"r²SCAN+rVV10": 0.44, "HSE06-D3(BJ)": 0.8}, "band_edges_from_the_vacuum_eV": {"r²SCAN+rVV10": {"highest_filled": -5.35, "lowest_empty": -4.9}, "HSE06-D3(BJ)": {"highest_filled": -5.5, "lowest_empty": -4.7}}, "dipole_e_Å": -0.22}, {"state": "the arriving gas", "is": "a molecule of ZrCl₄", "lengths_Å": {"Zr73–Cl75": 2.32}, "bonded_neighbours_Å": {"Zr73": "Cl76 2.32, Cl75 2.32, Cl74 2.32, Cl77 2.32", "Cl75": "Zr73 2.32"}, "homo_lumo_gap_eV": {"r²SCAN+rVV10": 5.3, "HSE06-D3(BJ)": 6.2}}, {"state": "the adsorbed complex", "is": "a minimum off the path, the lowest that was found with the gas whole, which may lie at another site", "energy_eV": -1.76, "lengths_Å": {"Zr73–Cl75": 2.35, "Cl77–Si53": 2.23, "Cl74–Si49": 2.23}, "bonded_neighbours_Å": {"Si49": "Cl74 2.23, Si41 2.33, Si48 2.34, Si52 2.40", "Si53": "Cl77 2.23, Si44 2.33, Si45 2.34, Si50 2.39", "Zr73": "Cl75 2.35, Cl76 2.35, Cl74 2.60, Cl77 2.61, Si50 2.94, Si52 3.00", "Cl74": "Si49 2.23, Zr73 2.60", "Cl75": "Zr73 2.35", "Cl77": "Si53 2.23, Zr73 2.61"}, "hirshfeld_charges_e": {"Si49": 0.06, "Si53": 0.06, "Cl74": -0.06, "Cl75": -0.23, "Cl77": -0.06}, "gap_eV": {"r²SCAN+rVV10": 0.69, "HSE06-D3(BJ)": 1.04}, "dipole_e_Å": -0.45, "other_bonds_since_the_reactants": "Si49–Cl74, Si52–Zr73 and Si53–Cl77 formed"}, {"state": "the path's start", "is": "a minimum", "energy_eV": -1.69, "lengths_Å": {"Zr73–Si50": 2.72, "Cl75–Si53": 2.17, "Zr73–Cl75": 2.9, "Si50–Si53": 2.37}, "bonded_neighbours_Å": {"Si50": "Si41 2.35, Si42 2.35, Si53 2.37, Zr73 2.72", "Si53": "Cl75 2.17, Si44 2.35, Si45 2.36, Si50 2.37", "Zr73": "Cl76 2.34, Cl74 2.34, Cl77 2.34, Cl75 2.90, Si50 2.72", "Cl75": "Si53 2.17, Zr73 2.90"}, "hirshfeld_charges_e": {"Si50": -0.14, "Si53": 0.08, "Cl75": -0.08}, "gap_eV": {"r²SCAN+rVV10": 0.6, "HSE06-D3(BJ)": 0.96}, "dipole_e_Å": -0.39}, {"state": "the saddle", "is": "a saddle", "energy_eV": -1.67, "lengths_Å": {"Zr73–Si50": 2.69, "Cl75–Si53": 2.12, "Zr73–Cl75": 3.37, "Si50–Si53": 2.38}, "angles_deg": {"Cl75–Zr73–Si50": 69, "Si53–Si50–Zr73": 102, "Zr73–Cl75–Si53": 88, "Si50–Si53–Cl75": 101}, "bonded_neighbours_Å": {"Si50": "Si41 2.35, Si42 2.35, Si53 2.38, Zr73 2.69", "Si53": "Cl75 2.12, Si44 2.36, Si45 2.36, Si50 2.38", "Zr73": "Cl77 2.33, Cl74 2.33, Cl76 2.33, Si50 2.69", "Cl75": "Si53 2.12"}, "hirshfeld_charges_e": {"Si50": -0.14, "Si53": 0.08, "Cl75": -0.1}, "gap_eV": {"r²SCAN+rVV10": 0.61, "HSE06-D3(BJ)": 0.97}, "dipole_e_Å": -0.28}, {"state": "the path's end", "is": "a minimum", "energy_eV": -1.71, "lengths_Å": {"Zr73–Si50": 2.67, "Cl75–Si53": 2.08, "Zr73–Cl75": 4.18, "Si50–Si53": 2.41}, "bonded_neighbours_Å": {"Si50": "Si41 2.36, Si42 2.36, Si53 2.41, Zr73 2.67", "Si53": "Cl75 2.08, Si44 2.36, Si45 2.36, Si50 2.41", "Zr73": "Cl76 2.32, Cl74 2.32, Cl77 2.34, Si50 2.67", "Cl75": "Si53 2.08"}, "hirshfeld_charges_e": {"Si50": -0.14, "Si53": 0.09, "Cl75": -0.11}, "gap_eV": {"r²SCAN+rVV10": 0.63, "HSE06-D3(BJ)": 0.99}, "dipole_e_Å": -0.19}]}, "structures": {"about": "Positions in Å of the reacting groups and the atoms that hold them, with the vacuum along +z. The slab is periodic in its plane, so two bonded atoms may be printed a cell apart. The minima and saddles are r²SCAN+rVV10's.", "the path's start": "Si41 4.15 6.74 13.69; Si42 6.85 9.43 13.69; Si44 6.66 4.09 13.75; Si45 9.50 6.93 13.75; Si50 5.94 7.64 14.91; Si53 7.62 5.97 14.79; Zr73 5.88 7.75 17.62; Cl74 7.72 8.87 18.55; Cl75 7.85 5.73 16.94; Cl76 4.76 5.97 18.63; Cl77 4.24 9.42 17.51", "the saddle": "Si41 4.16 6.74 13.68; Si42 6.85 9.43 13.68; Si44 6.66 4.10 13.75; Si45 9.49 6.92 13.75; Si50 5.96 7.63 14.90; Si53 7.64 5.95 14.85; Zr73 5.62 7.98 17.54; Cl74 7.54 8.97 18.42; Cl75 7.96 5.63 16.92; Cl76 4.63 6.07 18.43; Cl77 3.98 9.63 17.34", "the path's end": "Si41 4.17 6.74 13.69; Si42 6.85 9.41 13.70; Si44 6.66 4.11 13.75; Si45 9.48 6.92 13.75; Si50 5.98 7.61 14.94; Si53 7.69 5.90 14.89; Zr73 5.26 8.33 17.41; Cl74 7.24 9.15 18.29; Cl75 8.18 5.40 16.85; Cl76 4.43 6.36 18.32; Cl77 3.63 9.97 17.03"}, "notes_on_the_results": {"doubts": ["At the path's start Zr73–Cl75 parted already. No saddle was located for that, and one may lie higher."]}, "run_times": ["search for the step's paths with the learned potential PET-MAD and D3(BJ) (77 atoms): 3,665 s on 16 vCPUs (AMD EPYC).", "first guesses at the step's saddles with the learned potential PET-MAD and D3(BJ) (77 atoms): 257 s on 16 vCPUs (AMD EPYC).", "searches for saddles and their ends with a learned potential, and not DFT, 3 runs (77 atoms): 11 to 222 s each on one shared H100.", "turning groups about their bonds, with no energies: 3 s on 4 vCPUs (AMD EPYC).", "relaxations with a learned potential, and not DFT, 2 runs (77 atoms): 20 to 26 s each on one shared H100.", "checks of the proposed structures with the learned potential PET-MAD and D3(BJ), 2 runs (77 atoms): 27 to 518 s each on 8 vCPUs (AMD EPYC).", "r²SCAN+rVV10 relaxation in VASP, with the learned potential PET-MAD choosing the steps, 7 runs (72 to 77 atoms): 298 to 1,283 s each on 32 vCPUs (AMD EPYC).", "r²SCAN+rVV10 single point in VASP, after a rough start in RPBE, 10 runs (72 to 77 atoms): 548 to 1,886 s each on 32 vCPUs (AMD EPYC, Intel Xeon).", "r²SCAN+rVV10 relaxation of a molecule in VASP, with the learned potential PET-MAD choosing the steps (5 atoms): 318 s on 8 vCPUs (Intel Xeon).", "r²SCAN+rVV10 single point of a molecule in VASP, after a rough start in RPBE (5 atoms): 165 s on 8 vCPUs (AMD EPYC).", "r²SCAN+rVV10 search for saddles and their ends in VASP, with the learned potential PET-MAD choosing the steps (77 atoms): 7,530 s on 32 vCPUs (AMD EPYC).", "search for the lowest product with the learned potential PET-MAD and D3(BJ) (77 atoms): 266 s on 16 vCPUs (AMD EPYC).", "rev-vdW-DF2 single point in VASP, after a rough start in RPBE, 6 runs (72 to 77 atoms): 541 to 1,057 s each on 16 vCPUs (AMD EPYC, Intel Xeon).", "RPBE single point in VASP, after a rough start in RPBE, 6 runs (72 to 77 atoms): 435 to 684 s each on 16 vCPUs (AMD EPYC, Intel Xeon).", "HSE06-D3(BJ) single point in VASP, after a rough start in RPBE, 6 runs (72 to 77 atoms): 555 to 3,500 s each on 32 vCPUs (AMD EPYC, Intel Xeon).", "rev-vdW-DF2 single point of a molecule in VASP, after a rough start in RPBE (5 atoms): 103 s on 8 vCPUs (AMD EPYC).", "RPBE single point of a molecule in VASP, after a rough start in RPBE (5 atoms): 34 s on 8 vCPUs (AMD EPYC).", "HSE06-D3(BJ) single point of a molecule in VASP, after a rough start in RPBE (5 atoms): 48 s on 8 vCPUs (AMD EPYC).", "r²SCAN+rVV10 force constants by finite differences in VASP, 5 runs (72 to 77 atoms): 1,862 to 8,737 s each on 32 vCPUs (AMD EPYC, Intel Xeon).", "r²SCAN+rVV10 force constants by finite differences in VASP (5 atoms): 1,954 s on 8 vCPUs (AMD EPYC)."]}